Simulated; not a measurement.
{"formula": "Ca2Pd2Au5In", "space_group": "P4/mbm", "property": "electric field gradients and quadrupole couplings", "method": {"name": "r²SCAN", "program": "our DFT code", "known_error": "These runs use's own PAW data, which differ from the ground state's."}, "notes": ["The gradients are for atoms at rest. Vzz is the tensor's principal value of largest size. A coupling is the size of eQVzz/h, for the isotope's tabulated quadrupole moment Q (Stone, IAEA, INDC(NDS)-0833, 2021). A site's number counts its element's sites in the structure's order.", "Spin–orbit coupling is left out, which can move the gradients at and beside Au and In. In our tests it moved some heavy elements' by next to nothing, and Bi's in Bi₂Se₃ by over half."], "caution": "Some of these results are doubtful; see the notes after them.", "values": {"sites": {"Ca": {"Vzz_1e21_V_per_m2": -2.31, "asymmetry": 0.71, "isotope": "43Ca", "quadrupole_coupling_size_MHz": 2.28, "highest_NQR_line_MHz": 0.462}, "Pd": {"Vzz_1e21_V_per_m2": -7.28, "asymmetry": 0.65, "isotope": "105Pd", "quadrupole_coupling_size_MHz": 116, "highest_NQR_line_MHz": 32.6}, "Au1": {"Vzz_1e21_V_per_m2": 25.8, "asymmetry": 0.5, "Vzz_axis": "at right angles to c", "isotope": "197Au", "quadrupole_coupling_size_MHz": 341, "highest_NQR_line_MHz": 177}, "Au2": {"Vzz_1e21_V_per_m2": 12.8, "asymmetry": 0.76, "Vzz_axis": "at right angles to c", "isotope": "197Au", "quadrupole_coupling_size_MHz": 169, "highest_NQR_line_MHz": 92.2}, "In": {"Vzz_1e21_V_per_m2": -0.95, "asymmetry": 0.0, "isotope": "115In", "quadrupole_coupling_size_MHz": 17.8, "highest_NQR_line_MHz": 2.96}}}, "structure": {"cell": {"a": 9.76, "c": 4.159}, "sites": [["Ca", "4g", 0.1716, 0.6716, 0], ["Pd", "4g", 0.3731, 0.8731, 0], ["Au", "2c", 0, 0.5, 0.5], ["Au", "8j", 0.0616, 0.2029, 0.5], ["In", "2a", 0, 0, 0]], "relaxed_in": "r²SCAN", "starting_structure": "a calculated one from the Alexandria database"}, "ground_state": {"method": "r²SCAN", "program": "our DFT code", "energy_above_hull_meV_per_atom": 65, "magnetic_order": "none"}, "notes_on_the_results": {"notes": ["By Löwdin's projections in our DFT code, Au1's d orbitals hold 9.71 electrons, and dxy + dx²−y² − (dxz + dyz)/2 − dz² is −0.02, with z along the axis of Vzz; Au2's d orbitals hold 9.71 electrons, and dxy + dx²−y² − (dxz + dyz)/2 − dz² is −0.03, with z along the axis of Vzz. These counts move charge from anions to cations, so they compare only between sites with like neighbours, and to about 0.03 electron. A positive imbalance makes Vzz more positive, but uneven p orbitals, which aren't counted, often outweigh it.", "The gradient at Pd is what is left of large parts that cancel. In our repeats of gradients over 0.3 × 10²¹ V/m² that passed our other checks, our DFT code's and VASP's sizes differed by over a quarter at 3 of 36 sites of Pd.", "The gradient at Au1 and Au2 is less sure than the known error says. Those of linear gold(I) were 11 to 38% too small, and those of square-planar gold(III) up to 1.9 mm/s off, most of all where the measured one is near zero.", "At Ca, Pd and In, a coarser mesh of k-points may change the gradient by up to a quarter, or by 0.04 × 10²¹ V/m² where it is small."]}, "run_times": {"this_property": ["Our DFT code, r²SCAN single point with electric field gradients (20 atoms, 500 k-points): 3.0 min on 4 vCPUs (Intel Xeon).", "Our DFT code, r²SCAN single point with electric field gradients on a coarser k-mesh as a check (20 atoms, 216 k-points): 38 s on 4 vCPUs (Intel Xeon).", "Our DFT code, r²SCAN single point (20 atoms, 216 k-points): 29 s on 16 vCPUs (Intel Xeon).", "Together these used 22 vCPU-minutes."]}}